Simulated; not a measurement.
{"material": "BaTiO₃/KNbO₃ on Ba₀.₅Pb₀.₅Sn₀.₅Ti₀.₅O₃(001)", "family": "junctions of perovskite oxides", "design": {"substrate": "Ba0.5Pb0.5Sn0.5Ti0.5O3", "face": "001", "first": "BaTiO3", "second": "KNbO3"}, "junction": "BaTiO₃/KNbO₃ on Ba₀.₅Pb₀.₅Sn₀.₅Ti₀.₅O₃(001)", "structure": "perovskite", "substrate": "Ba₀.₅Pb₀.₅Sn₀.₅Ti₀.₅O₃", "face": "(001)", "method": {"program": "dft", "version": "0.2.0 for most permittivities and relaxations of superlattices", "settings": "PAW at 520 eV. Each layer is relaxed in r²SCAN as a strained bulk crystal. Its band edges are those of a dielectric-dependent hybrid, which is PBE0 with its share of exact exchange set once to the inverse of the layer's electronic permittivity in r²SCAN. r²SCAN adds the shifts from a finer k-mesh and from spin–orbit coupling. The potentials at the atoms of an r²SCAN superlattice line up the two layers, whose middles are held while the interfaces relax, and the barriers are the mean of its two interfaces'."}, "check_against_measurements": {"summary": "The barrier for holes was compared with five measured junctions (Schafranek et al., 2011; Treske et al., 2015; Baniecki et al., 2017; Kim et al., 2019; Hoffmann et al., 2026), which are too few for a verdict. Two of the five are photoemission values that their authors think 0.3 and 0.4 eV too small, and two more junctions were left out since laboratories disagree. Its mean error was 0.58 eV in a value, more than the measured values' mean size of 0.34 eV, and 0.43 eV in a change between two junctions, which beats predicting no change (0.73 eV) only through one of the five. Two barriers calculated as 1.1 eV were measured as 0.16 and 0.30 eV, and one calculated as −0.54 eV as 0.15 eV. HSE06, which hadn't been chosen beforehand, did better on the same five, with 0.37 eV in a value and 0.16 eV in a change. The barrier for electrons did worse than predicting no change, with a mean error of 1.2 eV on six junctions, whose values were derived from valence offsets and gaps, or from tunnelling fits that their authors call underestimates (Kim et al., 2017 and 2019; Cho et al., 2021). Alloys and the gaps are unchecked.", "properties": {"barrier for holes": {"bar": "missed, with too few cases, an error in a change of 0.43 eV, against a bar of 0.35 and 0.73 for predicting no change, and an error in a value of 0.58 eV, against a bar of 0.17", "least_change_taken_as_resolved": "0.75 eV"}}, "failed": {"barrier for electrons": "an error in a change of 0.83 eV, against a bar of 0.13 and 0.27 for predicting no change"}}, "warnings": "An alloy is one small ordered cell, the interfaces are undoped, and the atoms don't vibrate. Whether a layer could be grown, or would relax its strain, separate or take another structure, is untested. Each bulk layer keeps a centre of inversion, so a ferroelectric is calculated unpolarised. The superlattice's free planes can polarise. In five junctions with a titanate, barring their moves in the plane changed the r²SCAN line-up by up to 0.05 eV. Relaxed in the DFT code's r²SCAN, eleven alloys' lattice constants lay from 0.1% below to 0.8% above the interpolated ones, so an alloy's strains can be out by that much. Two B cations in equal amounts are in rock-salt order, whose gap may be far from a random alloy's. The layers share an AO plane at one interface and a BO₂ plane at the other, and the barriers are the mean of the two. Those planes leave no charge even where the cations' valences differ, so any electron gas is left out.", "definitions": "The barrier for electrons is the second layer's conduction edge less the first's, and that for holes is the first's valence edge less the second's. Of the four methods, the last is the result, and the only one that the check against measurements speaks of. The substrate only sets the lattice in the plane. Strain is positive under tension, against a lattice that in an alloy is interpolated linearly between calculated ones.", "barriers_from_the_first_layer_into_the_second_eV": {"r²SCAN": {"electrons": -0.224, "holes": 0.005}, "HSE06": {"electrons": -0.384, "holes": -0.01}, "dielectric-dependent hybrid": {"electrons": -0.308, "holes": 0.031}, "that hybrid with spin–orbit coupling": {"electrons": -0.34, "holes": 0.034}}, "calculated_alignment": "between straddling and staggered, as one barrier is under 0.1 eV", "layers": [{"material": "BaTiO₃", "is_an_ordered_model_of_an_alloy": false, "strains_along_the_cell_vectors_in_the_plane_percent": [0.97, 0.97], "principal_strains_in_the_plane_percent": [0.97, 0.97], "strain_along_the_growth_percent": -0.69, "mean_bonds_A": {"Ti–O": 2.006}, "mean_B_O_B_angles_degrees": {"in the plane": 180.0, "across the plane": 180.0}, "electronic_permittivity_r2scan": 6.06, "share_of_exact_exchange": 0.165, "orbitals_of_the_edges_r2scan": {"valence": {"O 2p": 1.0}, "conduction": {"Ti 3d": 1.0}}, "gap_eV": {"r²SCAN": 2.108, "HSE06": 3.158, "dielectric-dependent hybrid": 3.141, "that hybrid with spin–orbit coupling": 3.131}, "structure_before_relaxing_A": {"symbols": ["O", "O", "O", "O", "O", "O", "O", "O", "O", "O", "O", "O", "Ti", "Ti", "Ti", "Ti", "Ba", "Ba", "Ba", "Ba"], "cell": [[5.704, 0.0, 0.0], [0.0, 5.704, 0.0], [0.0, 0.0, 7.941697]], "positions": [[1.2834, 1.5686, -0.198565], [4.1354, 1.2834, 0.198565], [1.5686, 4.4206, -0.198565], [4.4206, 4.1354, 0.198565], [0.285168, 0.0, 1.985424], [2.566832, 2.852, 1.985424], [1.2834, 1.5686, 4.169413], [4.1354, 1.2834, 3.772284], [1.5686, 4.4206, 4.169413], [4.4206, 4.1354, 3.772284], [-0.285168, 0.0, 5.956272], [3.137168, 2.852, 5.956272], [0.0, 0.0, 0.0], [2.852, 2.852, 0.0], [0.0, 0.0, 3.970848], [2.852, 2.852, 3.970848], [2.852, 0.0, 1.985424], [0.0, 2.852, 1.985424], [2.852, 0.0, 5.956272], [0.0, 2.852, 5.956272]]}, "structure_after_relaxing_A": {"symbols": ["O", "O", "O", "O", "O", "O", "O", "O", "O", "O", "O", "O", "Ti", "Ti", "Ti", "Ti", "Ba", "Ba", "Ba", "Ba"], "cell": [[5.704, 0.0, 0.0], [0.0, 5.704, 0.0], [0.0, 0.0, 7.933219]], "positions": [[1.425982, 1.426015, 7.933141], [4.277982, 1.425985, 7.8e-05], [1.426018, 4.278015, 7.933141], [4.278018, 4.277985, 7.8e-05], [0.000105, -1e-06, 1.983305], [2.851895, 2.851999, 1.983305], [1.425982, 1.426015, 3.966687], [4.277982, 1.425985, 3.966532], [1.426018, 4.278015, 3.966687], [4.278018, 4.277985, 3.966532], [5.703895, 1e-06, 5.949914], [2.852105, 2.852001, 5.949914], [-0.0, -0.0, 0.0], [2.852, 2.852, 0.0], [-0.0, 0.0, 3.96661], [2.852, 2.852, 3.96661], [2.851994, -2e-06, 1.983305], [6e-06, 2.851998, 1.983305], [2.852006, 2e-06, 5.949914], [-6e-06, 2.852002, 5.949914]]}}, {"material": "KNbO₃", "is_an_ordered_model_of_an_alloy": false, "strains_along_the_cell_vectors_in_the_plane_percent": [0.92, 0.92], "principal_strains_in_the_plane_percent": [0.92, 0.92], "strain_along_the_growth_percent": -0.34, "mean_bonds_A": {"Nb–O": 2.008}, "mean_B_O_B_angles_degrees": {"in the plane": 180.0, "across the plane": 180.0}, "electronic_permittivity_r2scan": 5.78, "share_of_exact_exchange": 0.173, "orbitals_of_the_edges_r2scan": {"valence": {"O 2p": 1.0}, "conduction": {"Nb 4d": 1.0}}, "gap_eV": {"r²SCAN": 1.889, "HSE06": 2.764, "dielectric-dependent hybrid": 2.864, "that hybrid with spin–orbit coupling": 2.825}, "structure_before_relaxing_A": {"symbols": ["O", "O", "O", "O", "O", "O", "O", "O", "O", "O", "O", "O", "Nb", "Nb", "Nb", "Nb", "K", "K", "K", "K"], "cell": [[5.704, 0.0, 0.0], [0.0, 5.704, 0.0], [0.0, 0.0, 7.948205]], "positions": [[1.2834, 1.5686, -0.198733], [4.1354, 1.2834, 0.198733], [1.5686, 4.4206, -0.198733], [4.4206, 4.1354, 0.198733], [0.28516, 0.0, 1.987051], [2.56684, 2.852, 1.987051], [1.2834, 1.5686, 4.172836], [4.1354, 1.2834, 3.775369], [1.5686, 4.4206, 4.172836], [4.4206, 4.1354, 3.775369], [-0.28516, 0.0, 5.961154], [3.13716, 2.852, 5.961154], [0.0, 0.0, 0.0], [2.852, 2.852, 0.0], [0.0, 0.0, 3.974102], [2.852, 2.852, 3.974102], [2.852, 0.0, 1.987051], [0.0, 2.852, 1.987051], [2.852, 0.0, 5.961154], [0.0, 2.852, 5.961154]]}, "structure_after_relaxing_A": {"symbols": ["O", "O", "O", "O", "O", "O", "O", "O", "O", "O", "O", "O", "Nb", "Nb", "Nb", "Nb", "K", "K", "K", "K"], "cell": [[5.704, 0.0, 0.0], [0.0, 5.704, 0.0], [0.0, 0.0, 7.964822]], "positions": [[1.426035, 1.425976, 7.964505], [4.278035, 1.426024, 0.000317], [1.425965, 4.277976, 7.964505], [4.277965, 4.278024, 0.000317], [0.000498, -7.2e-05, 1.991206], [2.851502, 2.851928, 1.991206], [1.426035, 1.425976, 3.982728], [4.278035, 1.426024, 3.982094], [1.425965, 4.277976, 3.982728], [4.277965, 4.278024, 3.982094], [5.703502, 7.2e-05, 5.973617], [2.852498, 2.852072, 5.973617], [0.0, 0.0, 0.0], [2.852, 2.852, 0.0], [0.0, 0.0, 3.982411], [2.852, 2.852, 3.982411], [2.852015, -2.1e-05, 1.991206], [-1.5e-05, 2.851979, 1.991206], [2.851985, 2.1e-05, 5.973617], [1.5e-05, 2.852021, 5.973617]]}}], "superlattice": {"thicknesses_A": {"BaTiO₃": 21.8, "KNbO₃": 25.9}, "atoms_held": [1, 3, 6, 8, 11, 14, 17, 20, 23, 26, 29, 31, 34, 36, 39, 42, 45, 48, 51, 53, 56, 59, 63, 66, 70, 73, 76, 79, 82, 85, 89, 92, 95, 98, 102, 105, 108, 111, 115, 118], "structure_before_relaxing_A": {"symbols": ["O", "O", "O", "O", "O", "O", "O", "O", "O", "O", "O", "O", "O", "O", "O", "O", "O", "O", "O", "O", "O", "O", "O", "O", "O", "O", "O", "O", "O", "O", "O", "O", "O", "Ti", "Ti", "Ti", "Ti", "Ti", "Ti", "Ti", "Ti", "Ti", "Ti", "Ti", "Ba", "Ba", "Ba", "Ba", "Ba", "Ba", "Ba", "Ba", "Ba", "Ba", "Ba", "O", "O", "O", "O", "O", "O", "O", "O", "O", "O", "O", "O", "O", "O", "O", "O", "O", "O", "O", "O", "O", "O", "O", "O", "O", "O", "O", "O", "O", "O", "O", "O", "O", "O", "O", "O", "O", "O", "O", "Nb", "Nb", "Nb", "Nb", "Nb", "Nb", "Nb", "Nb", "Nb", "Nb", "Nb", "Nb", "Nb", "K", "K", "K", "K", "K", "K", "K", "K", "K", "K", "K", "K", "K"], "cell": [[5.704, 0.0, 0.0], [0.0, 5.704, 0.0], [0.0, 0.0, 47.702024]], "positions": [[1.425982, 1.426015, 47.701946], [1.425982, 1.426015, 7.933141], [1.425982, 1.426015, 15.86636], [4.277982, 1.425985, 7.933297], [4.277982, 1.425985, 15.866516], [1.426018, 4.278015, 47.701946], [1.426018, 4.278015, 7.933141], [1.426018, 4.278015, 15.86636], [4.278018, 4.277985, 7.933297], [4.278018, 4.277985, 15.866516], [0.000105, 5.703999, 1.983305], [0.000105, 5.703999, 9.916524], [0.000105, 5.703999, 17.849743], [2.851895, 2.851999, 1.983305], [2.851895, 2.851999, 9.916524], [2.851895, 2.851999, 17.849743], [1.425982, 1.426015, 3.966687], [1.425982, 1.426015, 11.899906], [1.425982, 1.426015, 19.833125], [4.277982, 1.425985, 3.966532], [4.277982, 1.425985, 11.899751], [4.277982, 1.425985, 19.83297], [1.426018, 4.278015, 3.966687], [1.426018, 4.278015, 11.899906], [1.426018, 4.278015, 19.833125], [4.278018, 4.277985, 3.966532], [4.278018, 4.277985, 11.899751], [4.278018, 4.277985, 19.83297], [5.703895, 1e-06, 5.949914], [5.703895, 1e-06, 13.883133], [2.852105, 2.852001, 5.949914], [2.852105, 2.852001, 13.883133], [2.852105, 2.852001, 21.816352], [0.0, 0.0, -0.0], [0.0, 0.0, 7.933219], [0.0, 0.0, 15.866438], [2.852, 2.852, 7.933219], [2.852, 2.852, 15.866438], [0.0, 0.0, 3.96661], [0.0, 0.0, 11.899829], [0.0, 0.0, 19.833048], [2.852, 2.852, 3.96661], [2.852, 2.852, 11.899829], [2.852, 2.852, 19.833048], [2.851994, 5.703998, 1.983305], [2.851994, 5.703998, 9.916524], [2.851994, 5.703998, 17.849743], [6e-06, 2.851998, 1.983305], [6e-06, 2.851998, 9.916524], [6e-06, 2.851998, 17.849743], [2.852006, 2e-06, 5.949914], [2.852006, 2e-06, 13.883133], [5.703994, 2.852002, 5.949914], [5.703994, 2.852002, 13.883133], [5.703994, 2.852002, 21.816352], [1.426035, 1.425976, 23.807241], [1.426035, 1.425976, 31.772063], [1.426035, 1.425976, 39.736885], [4.278035, 1.426024, 23.807875], [4.278035, 1.426024, 31.772697], [4.278035, 1.426024, 39.737519], [4.278035, 1.426024, 0.000317], [1.425965, 4.277976, 23.807241], [1.425965, 4.277976, 31.772063], [1.425965, 4.277976, 39.736885], [4.277965, 4.278024, 23.807875], [4.277965, 4.278024, 31.772697], [4.277965, 4.278024, 39.737519], [4.277965, 4.278024, 0.000317], [0.000498, 5.703928, 25.798764], [0.000498, 5.703928, 33.763586], [0.000498, 5.703928, 41.728408], [2.851502, 2.851928, 25.798764], [2.851502, 2.851928, 33.763586], [2.851502, 2.851928, 41.728408], [1.426035, 1.425976, 27.790286], [1.426035, 1.425976, 35.755108], [1.426035, 1.425976, 43.71993], [4.278035, 1.426024, 27.789652], [4.278035, 1.426024, 35.754474], [4.278035, 1.426024, 43.719296], [1.425965, 4.277976, 27.790286], [1.425965, 4.277976, 35.755108], [1.425965, 4.277976, 43.71993], [4.277965, 4.278024, 27.789652], [4.277965, 4.278024, 35.754474], [4.277965, 4.278024, 43.719296], [5.703502, 7.2e-05, 21.816353], [5.703502, 7.2e-05, 29.781175], [5.703502, 7.2e-05, 37.745997], [5.703502, 7.2e-05, 45.710819], [2.852498, 2.852072, 29.781175], [2.852498, 2.852072, 37.745997], [2.852498, 2.852072, 45.710819], [0.0, 0.0, 23.807558], [0.0, 0.0, 31.77238], [0.0, 0.0, 39.737202], [2.852, 2.852, 23.807558], [2.852, 2.852, 31.77238], [2.852, 2.852, 39.737202], [2.852, 2.852, -0.0], [0.0, 0.0, 27.789969], [0.0, 0.0, 35.754791], [0.0, 0.0, 43.719613], [2.852, 2.852, 27.789969], [2.852, 2.852, 35.754791], [2.852, 2.852, 43.719613], [2.852015, 5.703979, 25.798764], [2.852015, 5.703979, 33.763586], [2.852015, 5.703979, 41.728408], [5.703985, 2.851979, 25.798764], [5.703985, 2.851979, 33.763586], [5.703985, 2.851979, 41.728408], [2.851985, 2.1e-05, 21.816353], [2.851985, 2.1e-05, 29.781175], [2.851985, 2.1e-05, 37.745997], [2.851985, 2.1e-05, 45.710819], [1.5e-05, 2.852021, 29.781175], [1.5e-05, 2.852021, 37.745997], [1.5e-05, 2.852021, 45.710819]]}, "structure_after_relaxing_A": {"symbols": ["O", "O", "O", "O", "O", "O", "O", "O", "O", "O", "O", "O", "O", "O", "O", "O", "O", "O", "O", "O", "O", "O", "O", "O", "O", "O", "O", "O", "O", "O", "O", "O", "O", "Ti", "Ti", "Ti", "Ti", "Ti", "Ti", "Ti", "Ti", "Ti", "Ti", "Ti", "Ba", "Ba", "Ba", "Ba", "Ba", "Ba", "Ba", "Ba", "Ba", "Ba", "Ba", "O", "O", "O", "O", "O", "O", "O", "O", "O", "O", "O", "O", "O", "O", "O", "O", "O", "O", "O", "O", "O", "O", "O", "O", "O", "O", "O", "O", "O", "O", "O", "O", "O", "O", "O", "O", "O", "O", "O", "Nb", "Nb", "Nb", "Nb", "Nb", "Nb", "Nb", "Nb", "Nb", "Nb", "Nb", "Nb", "Nb", "K", "K", "K", "K", "K", "K", "K", "K", "K", "K", "K", "K", "K"], "cell": [[5.704, 0.0, 0.0], [0.0, 5.704, 0.0], [0.0, 0.0, 47.702024]], "positions": [[1.425802, 1.425834, 47.731935], [1.425982, 1.426015, 7.933141], [1.42653, 1.425483, 15.861448], [4.277982, 1.425985, 7.933297], [4.277434, 1.425453, 15.861604], [1.425838, 4.278196, 47.731935], [1.426018, 4.278015, 7.933141], [1.426566, 4.278547, 15.861448], [4.278018, 4.277985, 7.933297], [4.27747, 4.278517, 15.861604], [0.000105, 5.703999, 1.97388], [0.000105, 5.703999, 9.916524], [0.000105, 5.703999, 17.847511], [2.851895, 2.851999, 2.017139], [2.851895, 2.851999, 9.916524], [2.851895, 2.851999, 17.847571], [1.4239, 1.423934, 3.974948], [1.425982, 1.426015, 11.899906], [1.414331, 1.43767, 19.815142], [4.280064, 1.423904, 3.974793], [4.277982, 1.425985, 11.899751], [4.289633, 1.43764, 19.814987], [1.423936, 4.280096, 3.974948], [1.426018, 4.278015, 11.899906], [1.414367, 4.26636, 19.815142], [4.2801, 4.280066, 3.974793], [4.278018, 4.277985, 11.899751], [4.289669, 4.26633, 19.814987], [5.703895, 1e-06, 5.952537], [5.703895, 1e-06, 13.883133], [2.852105, 2.852001, 5.958554], [2.852105, 2.852001, 13.883133], [2.852105, 2.852001, 21.842504], [0.0, 0.0, -0.01073], [0.0, 0.0, 7.933219], [0.0, 0.0, 15.857982], [2.852, 2.852, 7.933219], [2.852, 2.852, 15.857836], [-0.0, 0.0, 3.97339], [0.0, 0.0, 11.899829], [0.0, 0.0, 19.802835], [2.852, 2.852, 3.974412], [2.852, 2.852, 11.899829], [2.852, 2.852, 19.802626], [2.851994, 5.703998, 1.994566], [2.851994, 5.703998, 9.916524], [2.851994, 5.703998, 17.876548], [6e-06, 2.851998, 1.994538], [6e-06, 2.851998, 9.916524], [6e-06, 2.851998, 17.840914], [2.852006, 2e-06, 5.954296], [2.852006, 2e-06, 13.883133], [5.703994, 2.852002, 5.954288], [5.703994, 2.852002, 13.883133], [5.703994, 2.852002, 21.733264], [1.414701, 1.437322, 23.803377], [1.426035, 1.425976, 31.772063], [1.431889, 1.43183, 39.737787], [4.289369, 1.43737, 23.804011], [4.278035, 1.426024, 31.772697], [4.272181, 1.431878, 39.738421], [4.278215, 1.425843, 0.030306], [1.414631, 4.26663, 23.803377], [1.425965, 4.277976, 31.772063], [1.431819, 4.272122, 39.737787], [4.289299, 4.266678, 23.804011], [4.277965, 4.278024, 31.772697], [4.272111, 4.27217, 39.738421], [4.278145, 4.278205, 0.030306], [0.000498, 5.703928, 25.802125], [0.000498, 5.703928, 33.763586], [0.000498, 5.703928, 41.714953], [2.851502, 2.851928, 25.802292], [2.851502, 2.851928, 33.763586], [2.851502, 2.851928, 41.739263], [1.4263, 1.425752, 27.792544], [1.426035, 1.425976, 35.755108], [1.427454, 1.427398, 43.724512], [4.27777, 1.4258, 27.79191], [4.278035, 1.426024, 35.754474], [4.276616, 1.427446, 43.723878], [1.42623, 4.2782, 27.792544], [1.425965, 4.277976, 35.755108], [1.427384, 4.276554, 43.724512], [4.2777, 4.278248, 27.79191], [4.277965, 4.278024, 35.754474], [4.276546, 4.276602, 43.723878], [5.703502, 7.2e-05, 21.842417], [5.703502, 7.2e-05, 29.782983], [5.703502, 7.2e-05, 37.745997], [5.703502, 7.2e-05, 45.715827], [2.852498, 2.852072, 29.783517], [2.852498, 2.852072, 37.745997], [2.852498, 2.852072, 45.715499], [0.0, 0.0, 23.797784], [0.0, 0.0, 31.77238], [-0.0, 0.0, 39.768939], [2.852, 2.852, 23.797611], [2.852, 2.852, 31.77238], [2.852, 2.852, 39.701541], [2.852, 2.852, -0.081011], [-0.0, 0.0, 27.790024], [0.0, 0.0, 35.754791], [-0.0, 0.0, 43.786033], [2.852, 2.852, 27.789846], [2.852, 2.852, 35.754791], [2.852, 2.852, 43.659481], [2.852015, 5.703979, 25.80587], [2.852015, 5.703979, 33.763586], [2.852015, 5.703979, 41.727836], [5.703985, 2.851979, 25.823774], [5.703985, 2.851979, 33.763586], [5.703985, 2.851979, 41.727811], [2.851985, 2.1e-05, 21.745709], [2.851985, 2.1e-05, 29.783307], [2.851985, 2.1e-05, 37.745997], [2.851985, 2.1e-05, 45.715262], [1.5e-05, 2.852021, 29.784109], [1.5e-05, 2.852021, 37.745997], [1.5e-05, 2.852021, 45.715205]]}}, "run_times": ["r²SCAN relaxation of a strained layer in the DFT code, 4 runs (20 atoms): 17 to 36 s each on 16 vCPUs (AMD EPYC, Intel Xeon).", "r²SCAN bands and permittivity of a strained layer in the DFT code, 2 runs (20 atoms): 71 to 187 s each on 16 vCPUs (AMD EPYC, Intel Xeon).", "r²SCAN, HSE06, dielectric-dependent hybrid and spin–orbit levels of a strained layer in the DFT code, 2 runs (20 atoms): 80 to 261 s each on 16 vCPUs (AMD EPYC, Intel Xeon).", "r²SCAN relaxation of the superlattice (120 atoms): 310 s on 16 vCPUs (Intel Xeon)."]}